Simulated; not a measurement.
{"material": "amorphous Zr₀.₆Hf₀.₄O₂ on SiGe", "family": "amorphous insulators on silicon, germanium and other cubic channels", "design": {"channel": "SiGe", "host": "Zr", "guest": "Hf", "share": 0.4, "nitrogen": 0}, "what": "one periodic stack of amorphous Zr₀.₆Hf₀.₄O₂ and SiGe(001), with two interfaces", "formula": "Hf16Zr24Ge44O96Si44", "method": "A stack is periodic, with two abrupt interfaces on SiGe(001), and has no native oxide, interlayer, hydrogen or fixed charge. The insulator has just enough extra anions to take the electrons of the faces' cut bonds. The channel is an unstrained, ordered cell of eight atoms, and not a random alloy. The insulator was melted and quenched between the faces by the learned potential PET-MAD, with every mass set to 25 u, under restraints that keep the channel whole, its back bonds free of anions, the anions apart and the film unpolarised. Then r²SCAN relaxed it for up to about eight steps at one k-point, with the channel's inner planes held, and lined up the two sides by the potentials at their atoms. The insulator's edges are medians over 6 cells of the glass alone, which PET-MAD quenched and r²SCAN relaxed. They are from PBE0 with 1/ε∞ of exact exchange, in one snapshot of PET-MAD's zero-point and 300 K vibrations. The channel's edges are HSE06's at r²SCAN's lattice, with the valence edge raised as spin–orbit coupling raises r²SCAN's. The code is our DFT code, but for the channel's lattice and spin–orbit shift and the glass's ε∞, which are VASP's.", "check_against_measurements": {"summary": "This method failed its check, against internal photoemission from one group on 12 channels and photoemission from seven groups on silicon. Between channels, a change in the insulator's conduction edge over the channel's valence edge was 0.68 eV off (root mean square), where 0.5 was allowed and predicting no change gives 0.70. A change of insulator was 0.69 eV off for electrons, against 0.64, and 0.87 for holes, against 0.92. Without silica, both were about twice as far off as predicting no change. Against internal photoemission, the conduction edges of insulators other than silica lay 0.5 eV too low on silicon, on average, and 0.5 eV too high on germanium. Barriers for holes were 0.7 eV too high on average, and Al₂O₃'s and HfO₂'s on silicon 0.9 to 2.3 eV too high. Nine of the alloy channels weren't compared, SiGe among them. The channel's gap, which the barrier for electrons subtracts, is unchecked, as are the density, the permittivity and the bonds.", "properties": {}}, "caveats": ["The potential feels no long-range field, and it sets where the ions near the interface end up, and so the interface's dipole. Melting eight pairs again in r²SCAN moved their mean barriers by up to 0.7 eV, and the standard errors leave that out.", "A stack has a gap if r²SCAN gives it over 0.3 eV at its one k-point. The others are averaged in, and the mean is unsound if they are the majority.", "By our own rule, a cell is partly crystallised if its cations' strongest Bragg peak is over half a perfect crystal's. Glassy ones have 0.15 to 0.4 of it, and some lie between.", "The hybrid's gaps of these glasses can miss those of real films by about 2 eV either way. Silica's is 9.9 eV against a measured 8.9 (Afanas'ev and Stesmans, 2000)."], "this_stack": {"electron_barrier_ev": 1.799, "hole_barrier_ev": 2.954, "r2scan_gap_at_one_k_point_ev": 1.059}, "mean_of_all_stacks": {"electron_barrier_ev": 1.736, "hole_barrier_ev": 3.017, "percent_with_a_gap": 70.0}, "partly_crystallised": false, "strongest_bragg_peak_of_the_cations": 0.28, "mean_atom_of_the_channel_faces": {"bonds_to_insulator_anions": 1.938, "bonds_to_insulator_cations": 0.0, "bonds_along_the_face": 0.125, "share_with_under_four_bonds": 0.0}, "largest_force_left_ev_angstrom": 0.508, "quench_ps": 13.8, "structure_from_learned_potential": {"lattice_angstrom": [[11.106, 0.0, 0.0], [0.0, 11.106, 0.0], [0.0, 0.0, 30.67]], "sites_fractional": [["Si", 0.9775, 0.9878, 0.4626], ["Ge", 0.2771, 0.2647, 0.451], ["Si", 0.0307, 0.5097, 0.456], ["Ge", 0.2258, 0.7258, 0.4435], ["Si", 0.5134, 0.0197, 0.4508], ["Ge", 0.7281, 0.2241, 0.4493], ["Si", 0.4761, 0.4836, 0.4511], ["Ge", 0.7758, 0.7619, 0.4694], ["Si", 0.1244, 0.3726, 0.4083], ["Ge", 0.383, 0.1241, 0.4032], ["Si", 0.1109, 0.8841, 0.4103], ["Ge", 0.3779, 0.6168, 0.4026], ["Si", 0.6191, 0.3769, 0.4082], ["Ge", 0.8809, 0.1155, 0.409], ["Si", 0.625, 0.8655, 0.4156], ["Ge", 0.8808, 0.6218, 0.415], ["Si", 0.0014, 0.2469, 0.364], ["Ge", 0.2436, 0.9992, 0.3632], ["Si", 0.9987, 0.7496, 0.3648], ["Ge", 0.2434, 0.4955, 0.3602], ["Si", 0.5057, 0.253, 0.3607], ["Ge", 0.7442, 0.9934, 0.3647], ["Si", 0.5062, 0.7514, 0.364], ["Ge", 0.7495, 0.5033, 0.3655], ["Si", 0.1223, 0.125, 0.3169], ["Ge", 0.3778, 0.375, 0.3169], ["Si", 0.1223, 0.625, 0.3169], ["Ge", 0.3778, 0.875, 0.3169], ["Si", 0.6223, 0.125, 0.3169], ["Ge", 0.8778, 0.375, 0.3169], ["Si", 0.6223, 0.625, 0.3169], ["Ge", 0.8778, 0.875, 0.3169], ["Si", 0.0027, 0.0, 0.2716], ["Ge", 0.2472, 0.25, 0.2716], ["Si", 0.0027, 0.5, 0.2716], ["Ge", 0.2472, 0.75, 0.2716], ["Si", 0.5027, 0.0, 0.2716], ["Ge", 0.7472, 0.25, 0.2716], ["Si", 0.5027, 0.5, 0.2716], ["Ge", 0.7472, 0.75, 0.2716], ["Si", 0.1223, 0.375, 0.2263], ["Ge", 0.3778, 0.125, 0.2263], ["Si", 0.1223, 0.875, 0.2263], ["Ge", 0.3778, 0.625, 0.2263], ["Si", 0.6223, 0.375, 0.2263], ["Ge", 0.8778, 0.125, 0.2263], ["Si", 0.6223, 0.875, 0.2263], ["Ge", 0.8778, 0.625, 0.2263], ["Si", 0.0027, 0.25, 0.1811], ["Ge", 0.2472, 0.0, 0.1811], ["Si", 0.0027, 0.75, 0.1811], ["Ge", 0.2472, 0.5, 0.1811], ["Si", 0.5027, 0.25, 0.1811], ["Ge", 0.7472, 0.0, 0.1811], ["Si", 0.5027, 0.75, 0.1811], ["Ge", 0.7472, 0.5, 0.1811], ["Si", 0.1223, 0.125, 0.1358], ["Ge", 0.3778, 0.375, 0.1358], ["Si", 0.1223, 0.625, 0.1358], ["Ge", 0.3778, 0.875, 0.1358], ["Si", 0.6223, 0.125, 0.1358], ["Ge", 0.8778, 0.375, 0.1358], ["Si", 0.6223, 0.625, 0.1358], ["Ge", 0.8778, 0.875, 0.1358], ["Si", 0.0055, 0.9964, 0.0888], ["Ge", 0.2565, 0.248, 0.0876], ["Si", 0.0058, 0.4963, 0.09], ["Ge", 0.251, 0.7481, 0.0893], ["Si", 0.5123, 0.9982, 0.0885], ["Ge", 0.7561, 0.2471, 0.0913], ["Si", 0.5033, 0.4957, 0.0921], ["Ge", 0.7551, 0.748, 0.0894], ["Si", 0.1272, 0.3766, 0.0436], ["Ge", 0.4024, 0.1284, 0.0409], ["Si", 0.1277, 0.872, 0.0424], ["Ge", 0.3863, 0.62, 0.0463], ["Si", 0.6283, 0.3744, 0.0489], ["Ge", 0.8914, 0.1329, 0.044], ["Si", 0.6348, 0.8713, 0.0418], ["Ge", 0.8903, 0.6255, 0.0443], ["Si", 0.0401, 0.2301, 0.998], ["Ge", 0.2536, 0.0124, 1.0], ["Si", 0.0267, 0.729, 0.9962], ["Ge", 0.2376, 0.5223, 0.0002], ["Si", 0.5655, 0.226, 0.999], ["Ge", 0.745, 0.0831, 0.9874], ["Si", 0.5226, 0.7317, 0.0039], ["Ge", 0.7331, 0.5197, 0.0037], ["O", 0.5034, 0.597, 0.6584], ["O", 0.3976, 0.6894, 0.5722], ["O", 0.3662, 0.4052, 0.7673], ["O", 0.389, 0.7096, 0.8792], ["Zr", 0.2775, 0.5898, 0.8424], ["O", 0.0338, 0.4576, 0.6345], ["Zr", 0.9865, 0.0782, 0.5728], ["O", 0.644, 0.6576, 0.9831], ["O", 0.3056, 0.47, 0.9521], ["O", 0.3461, 0.4047, 0.8538], ["Hf", 0.5107, 0.4084, 0.8115], ["O", 0.6074, 0.4756, 0.7532], ["O", 0.39, 0.8791, 0.7968], ["O", 0.7714, 0.7251, 0.5264], ["Zr", 0.2117, 0.3014, 0.8102], ["Zr", 0.3922, 0.0319, 0.6437], ["Zr", 0.3486, 0.5641, 0.6195], ["O", 0.7675, 0.879, 0.6624], ["Zr", 0.0454, 0.847, 0.8894], ["O", 0.4289, 0.001, 0.4949], ["O", 0.4391, 0.0171, 0.8726], ["O", 0.4806, 0.7125, 0.7282], ["Hf", 0.4889, 0.3177, 0.6225], ["O", 0.8611, 0.0754, 0.8433], ["O", 0.7428, 0.6276, 0.8994], ["Hf", 0.7134, 0.0511, 0.648], ["O", 0.5483, 0.1289, 0.6405], ["Hf", 0.412, 0.3698, 0.9169], ["O", 0.0237, 0.9528, 0.687], ["O", 0.7837, 0.256, 0.5012], ["O", 0.1335, 0.6369, 0.9809], ["O", 0.657, 0.738, 0.6021], ["Hf", 0.8171, 0.9034, 0.816], ["O", 0.5913, 0.302, 0.8613], ["O", 0.4135, 0.9869, 0.5799], ["O", 0.4532, 0.5882, 0.8146], ["O", 0.521, 0.564, 0.4903], ["O", 0.443, 0.8037, 0.9692], ["O", 0.8985, 0.7164, 0.7853], ["O", 0.1216, 0.6205, 0.473], ["O", 0.0154, 0.0542, 0.5075], ["Zr", 0.4381, 0.5285, 0.7202], ["Zr", 0.9548, 0.3331, 0.7399], ["O", 0.5698, 0.2374, 0.7815], ["O", 0.7, 0.4974, 0.5412], ["Zr", 0.9443, 0.1637, 0.8971], ["O", 0.2108, 0.5122, 0.5638], ["O", 0.5424, 0.2463, 0.5558], ["O", 0.1913, 0.6808, 0.6218], ["O", 0.3062, 0.3867, 0.6382], ["Hf", 0.747, 0.6082, 0.7772], ["O", 0.0422, 0.2359, 0.6843], ["Hf", 0.6174, 0.7416, 0.6676], ["O", 0.9857, 0.7423, 0.6476], ["O", 0.2203, 0.6815, 0.7872], ["O", 0.8099, 0.5982, 0.6326], ["O", 0.5128, 0.8918, 0.6681], ["Zr", 0.6548, 0.2914, 0.7244], ["Zr", 0.7086, 0.4323, 0.8951], ["O", 0.322, 0.154, 0.8198], ["O", 0.0952, 0.22, 0.7657], ["O", 0.1226, 0.058, 0.6159], ["O", 0.4594, 0.0254, 0.7376], ["O", 0.6731, 0.5112, 0.831], ["Zr", 0.5812, 0.6316, 0.5487], ["Hf", 0.7112, 0.3317, 0.5528], ["Hf", 0.0409, 0.5957, 0.777], ["Hf", 0.0425, 0.4324, 0.5625], ["O", 0.5476, 0.7917, 0.5178], ["O", 0.7361, 0.1467, 0.6985], ["O", 0.0669, 0.4763, 0.7259], ["Hf", 0.1169, 0.8699, 0.6297], ["O", 0.6834, 0.7513, 0.8146], ["O", 0.2794, 0.5742, 0.6884], ["O", 0.3447, 0.1913, 0.6029], ["O", 0.1362, 0.6979, 0.8667], ["O", 0.9571, 0.8971, 0.5861], ["Hf", 0.4079, 0.8702, 0.9086], ["O", 0.289, 0.9769, 0.9449], ["O", 0.4826, 0.4706, 0.5869], ["O", 0.8111, 0.0837, 0.9356], ["O", 0.8564, 0.8459, 0.8812], ["O", 0.3805, 0.3821, 0.4664], ["O", 0.9544, 0.7793, 0.953], ["Hf", 0.1004, 0.5973, 0.6727], ["Zr", 0.8354, 0.4304, 0.638], ["Zr", 0.8524, 0.7373, 0.5897], ["O", 0.1382, 0.4738, 0.8165], ["O", 0.0033, 0.433, 0.4992], ["O", 0.8078, 0.2608, 0.7734], ["Zr", 0.7265, 0.1946, 0.8262], ["O", 0.7073, 0.9183, 0.9946], ["Zr", 0.5718, 0.664, 0.8607], ["O", 0.2696, 0.2035, 0.5046], ["O", 0.2009, 0.8528, 0.5699], ["O", 0.0664, 0.0251, 0.9061], ["O", 0.0876, 0.2587, 0.5779], ["Zr", 0.1768, 0.2554, 0.6357], ["O", 0.0524, 0.7075, 0.7235], ["O", 0.5135, 0.3575, 0.688], ["O", 0.8911, 0.4873, 0.7786], ["O", 0.8867, 0.8794, 0.4745], ["O", 0.7692, 0.4413, 0.9563], ["O", 0.8256, 0.2985, 0.8727], ["O", 0.2762, 0.8968, 0.6691], ["O", 0.025, 0.8908, 0.825], ["O", 0.273, 0.7673, 0.4968], ["Zr", 0.166, 0.6829, 0.5487], ["O", 0.742, 0.6953, 0.7167], ["Zr", 0.1998, 0.8542, 0.8074], ["O", 0.5441, 0.2993, 0.9542], ["Hf", 0.3871, 0.8688, 0.7268], ["O", 0.6107, 0.1199, 0.467], ["O", 0.143, 0.1283, 0.9937], ["O", 0.5971, 0.8191, 0.9018], ["Zr", 0.3951, 0.8469, 0.5372], ["O", 0.8131, 0.3822, 0.7007], ["O", 0.6784, 0.3415, 0.6212], ["O", 0.1204, 0.2232, 0.8605], ["O", 0.8248, 0.109, 0.6014], ["O", 0.2662, 0.1392, 0.681], ["Hf", 0.471, 0.0433, 0.8046], ["Zr", 0.1236, 0.0807, 0.7154], ["O", 0.6527, 0.0203, 0.8154], ["Zr", 0.4028, 0.1448, 0.5411], ["O", 0.878, 0.3648, 0.5782], ["Hf", 0.7566, 0.7797, 0.9293], ["O", 0.5366, 0.5076, 0.9002], ["O", 0.323, 0.2185, 0.9206], ["O", 0.8565, 0.9398, 0.7549], ["O", 0.2082, 0.9496, 0.7518], ["Zr", 0.8982, 0.8185, 0.7111], ["O", 0.9945, 0.6322, 0.5616], ["Zr", 0.2474, 0.0968, 0.8853], ["O", 0.9908, 0.2642, 0.9507], ["O", 0.2363, 0.9061, 0.8695]]}, "structure_after_r2scan": {"lattice_angstrom": [[11.106, 0.0, 0.0], [0.0, 11.106, 0.0], [0.0, 0.0, 30.67]], "sites_fractional": [["Si", 0.9686, 0.9875, 0.4611], ["Ge", 0.2772, 0.2685, 0.4482], ["Si", 0.0252, 0.5103, 0.4529], ["Ge", 0.2214, 0.7261, 0.4426], ["Si", 0.5101, 0.0208, 0.4507], ["Ge", 0.7219, 0.228, 0.4489], ["Si", 0.477, 0.4828, 0.4515], ["Ge", 0.7693, 0.7599, 0.468], ["Si", 0.1234, 0.3734, 0.4069], ["Ge", 0.3804, 0.1237, 0.4024], ["Si", 0.1094, 0.8839, 0.4104], ["Ge", 0.3762, 0.6177, 0.404], ["Si", 0.6168, 0.3774, 0.4075], ["Ge", 0.8756, 0.1199, 0.4091], ["Si", 0.6203, 0.8641, 0.4161], ["Ge", 0.8747, 0.6227, 0.414], ["Si", 0.9999, 0.2462, 0.3632], ["Ge", 0.242, 0.9974, 0.3624], ["Si", 0.9969, 0.7495, 0.3644], ["Ge", 0.2442, 0.4959, 0.3598], ["Si", 0.5042, 0.2521, 0.3601], ["Ge", 0.7427, 0.9922, 0.3648], ["Si", 0.5039, 0.7501, 0.3637], ["Ge", 0.7478, 0.5011, 0.3642], ["Si", 0.1223, 0.125, 0.3169], ["Ge", 0.3778, 0.375, 0.3169], ["Si", 0.1223, 0.625, 0.3169], ["Ge", 0.3778, 0.875, 0.3169], ["Si", 0.6223, 0.125, 0.3169], ["Ge", 0.8778, 0.375, 0.3169], ["Si", 0.6223, 0.625, 0.3169], ["Ge", 0.8778, 0.875, 0.3169], ["Si", 0.0027, 0.0, 0.2716], ["Ge", 0.2472, 0.25, 0.2716], ["Si", 0.0027, 0.5, 0.2716], ["Ge", 0.2472, 0.75, 0.2716], ["Si", 0.5027, 0.0, 0.2716], ["Ge", 0.7472, 0.25, 0.2716], ["Si", 0.5027, 0.5, 0.2716], ["Ge", 0.7472, 0.75, 0.2716], ["Si", 0.1223, 0.375, 0.2263], ["Ge", 0.3778, 0.125, 0.2263], ["Si", 0.1223, 0.875, 0.2263], ["Ge", 0.3778, 0.625, 0.2263], ["Si", 0.6223, 0.375, 0.2263], ["Ge", 0.8778, 0.125, 0.2263], ["Si", 0.6223, 0.875, 0.2263], ["Ge", 0.8778, 0.625, 0.2263], ["Si", 0.0027, 0.25, 0.1811], ["Ge", 0.2472, 0.0, 0.1811], ["Si", 0.0027, 0.75, 0.1811], ["Ge", 0.2472, 0.5, 0.1811], ["Si", 0.5027, 0.25, 0.1811], ["Ge", 0.7472, 0.0, 0.1811], ["Si", 0.5027, 0.75, 0.1811], ["Ge", 0.7472, 0.5, 0.1811], ["Si", 0.1223, 0.125, 0.1358], ["Ge", 0.3778, 0.375, 0.1358], ["Si", 0.1223, 0.625, 0.1358], ["Ge", 0.3778, 0.875, 0.1358], ["Si", 0.6223, 0.125, 0.1358], ["Ge", 0.8778, 0.375, 0.1358], ["Si", 0.6223, 0.625, 0.1358], ["Ge", 0.8778, 0.875, 0.1358], ["Si", 0.0007, 0.9982, 0.089], ["Ge", 0.2515, 0.2508, 0.0873], ["Si", 0.0013, 0.4989, 0.0901], ["Ge", 0.2468, 0.7504, 0.0893], ["Si", 0.5066, 0.0028, 0.0883], ["Ge", 0.7517, 0.2511, 0.0917], ["Si", 0.4973, 0.499, 0.092], ["Ge", 0.7496, 0.7521, 0.09], ["Si", 0.1175, 0.3758, 0.043], ["Ge", 0.3918, 0.1293, 0.0395], ["Si", 0.1185, 0.8716, 0.0422], ["Ge", 0.3746, 0.6177, 0.0452], ["Si", 0.6198, 0.3754, 0.0491], ["Ge", 0.88, 0.1303, 0.0445], ["Si", 0.624, 0.8718, 0.0433], ["Ge", 0.8807, 0.6274, 0.0445], ["Si", 0.0252, 0.2291, 0.9986], ["Ge", 0.2376, 0.0136, 0.9997], ["Si", 0.0142, 0.7301, 0.9964], ["Ge", 0.2235, 0.5214, 0.9994], ["Si", 0.5525, 0.2313, 0.9986], ["Ge", 0.7284, 0.0834, 0.9892], ["Si", 0.5098, 0.7351, 0.0051], ["Ge", 0.7225, 0.5219, 0.0046], ["O", 0.469, 0.5977, 0.6579], ["O", 0.3664, 0.6853, 0.5709], ["O", 0.3359, 0.4042, 0.7665], ["O", 0.3645, 0.7165, 0.8798], ["Zr", 0.2443, 0.5958, 0.8452], ["O", 0.0536, 0.428, 0.6309], ["Zr", 0.9439, 0.0635, 0.5726], ["O", 0.6321, 0.6616, 0.9836], ["O", 0.2855, 0.468, 0.9502], ["O", 0.3152, 0.4067, 0.8539], ["Hf", 0.4779, 0.413, 0.8118], ["O", 0.5721, 0.4796, 0.7547], ["O", 0.3576, 0.8853, 0.7931], ["O", 0.767, 0.7237, 0.5249], ["Zr", 0.1838, 0.3033, 0.8096], ["Zr", 0.362, 0.0397, 0.6415], ["Zr", 0.3194, 0.5621, 0.6189], ["O", 0.7339, 0.8743, 0.6694], ["Zr", 0.0216, 0.8467, 0.8903], ["O", 0.4272, 0.9981, 0.4949], ["O", 0.4122, 0.0153, 0.8704], ["O", 0.4498, 0.7232, 0.7238], ["Hf", 0.4764, 0.3194, 0.6223], ["O", 0.8294, 0.076, 0.8448], ["O", 0.7157, 0.6293, 0.8994], ["Hf", 0.6694, 0.0378, 0.6518], ["O", 0.5157, 0.1378, 0.6423], ["Hf", 0.3917, 0.3658, 0.9153], ["O", 0.9916, 0.9483, 0.6875], ["O", 0.7707, 0.2648, 0.5011], ["O", 0.1194, 0.637, 0.9807], ["O", 0.6588, 0.6996, 0.6093], ["Hf", 0.7858, 0.9066, 0.8177], ["O", 0.5537, 0.3065, 0.8634], ["O", 0.3917, 0.9913, 0.5789], ["O", 0.4212, 0.5916, 0.8162], ["O", 0.5267, 0.5595, 0.4915], ["O", 0.4324, 0.8093, 0.97], ["O", 0.8723, 0.7123, 0.7801], ["O", 0.1165, 0.6195, 0.4714], ["O", 0.9911, 0.0501, 0.5081], ["Zr", 0.4049, 0.5244, 0.7183], ["Zr", 0.9174, 0.3338, 0.7448], ["O", 0.5361, 0.2359, 0.7841], ["O", 0.7058, 0.5021, 0.5505], ["Zr", 0.9169, 0.1653, 0.8987], ["O", 0.1966, 0.5068, 0.5608], ["O", 0.5313, 0.2501, 0.5563], ["O", 0.1616, 0.676, 0.6204], ["O", 0.3016, 0.385, 0.6374], ["Hf", 0.7194, 0.6029, 0.7776], ["O", 0.9819, 0.2433, 0.6818], ["Hf", 0.5879, 0.7405, 0.671], ["O", 0.9543, 0.7452, 0.646], ["O", 0.1819, 0.6911, 0.7909], ["O", 0.8564, 0.5504, 0.6338], ["O", 0.4981, 0.9051, 0.6626], ["Zr", 0.624, 0.2876, 0.726], ["Zr", 0.6795, 0.4356, 0.8974], ["O", 0.2929, 0.1549, 0.8191], ["O", 0.0662, 0.2259, 0.7634], ["O", 0.0781, 0.0563, 0.6162], ["O", 0.4335, 0.032, 0.7349], ["O", 0.6434, 0.5105, 0.8318], ["Zr", 0.5647, 0.6168, 0.5531], ["Hf", 0.7026, 0.3312, 0.5554], ["Hf", 0.0154, 0.5965, 0.7731], ["Hf", 0.0292, 0.4253, 0.558], ["O", 0.5416, 0.7891, 0.5298], ["O", 0.698, 0.1404, 0.7007], ["O", 0.0209, 0.4767, 0.7217], ["Hf", 0.0876, 0.8686, 0.6277], ["O", 0.6593, 0.7485, 0.8142], ["O", 0.2421, 0.5663, 0.6876], ["O", 0.325, 0.1954, 0.5999], ["O", 0.1114, 0.6925, 0.8752], ["O", 0.9315, 0.8844, 0.5832], ["Hf", 0.3893, 0.8726, 0.9094], ["O", 0.2645, 0.9732, 0.9438], ["O", 0.4698, 0.4747, 0.586], ["O", 0.7892, 0.0813, 0.9364], ["O", 0.8314, 0.8442, 0.8818], ["O", 0.3834, 0.3795, 0.4675], ["O", 0.9371, 0.7804, 0.9537], ["Hf", 0.0593, 0.5919, 0.6679], ["Zr", 0.8477, 0.3793, 0.6428], ["Zr", 0.8406, 0.7064, 0.5882], ["O", 0.1137, 0.477, 0.8136], ["O", 0.9896, 0.4323, 0.4951], ["O", 0.7721, 0.2577, 0.7768], ["Zr", 0.691, 0.1945, 0.8296], ["O", 0.6905, 0.9183, 0.9951], ["Zr", 0.546, 0.6656, 0.8615], ["O", 0.2628, 0.1989, 0.5001], ["O", 0.1776, 0.8506, 0.5694], ["O", 0.0401, 0.0282, 0.9058], ["O", 0.0954, 0.2599, 0.5705], ["Zr", 0.1578, 0.2676, 0.63], ["O", 0.0323, 0.7072, 0.7203], ["O", 0.4903, 0.3611, 0.6886], ["O", 0.8657, 0.4849, 0.7827], ["O", 0.8872, 0.8698, 0.4697], ["O", 0.7541, 0.4465, 0.9561], ["O", 0.791, 0.2973, 0.8751], ["O", 0.2518, 0.9013, 0.6661], ["O", 0.9935, 0.8851, 0.825], ["O", 0.2657, 0.7704, 0.4959], ["Zr", 0.1566, 0.6804, 0.5463], ["O", 0.7112, 0.6821, 0.7163], ["Zr", 0.1662, 0.8686, 0.8035], ["O", 0.5294, 0.3041, 0.9534], ["Hf", 0.3555, 0.879, 0.7249], ["O", 0.606, 0.122, 0.4666], ["O", 0.1301, 0.1305, 0.9907], ["O", 0.5766, 0.8225, 0.9016], ["Zr", 0.3843, 0.8473, 0.5384], ["O", 0.7767, 0.3798, 0.705], ["O", 0.6717, 0.3351, 0.6234], ["O", 0.0935, 0.2262, 0.86], ["O", 0.7824, 0.0859, 0.6035], ["O", 0.2265, 0.1465, 0.6776], ["Hf", 0.4414, 0.0478, 0.803], ["Zr", 0.0809, 0.0905, 0.71], ["O", 0.6218, 0.0196, 0.8159], ["Zr", 0.3912, 0.1481, 0.5394], ["O", 0.8756, 0.3276, 0.5792], ["Hf", 0.7334, 0.7795, 0.9305], ["O", 0.5086, 0.513, 0.9011], ["O", 0.3039, 0.2141, 0.92], ["O", 0.8266, 0.9377, 0.7568], ["O", 0.1754, 0.9639, 0.7481], ["Zr", 0.8707, 0.8159, 0.7129], ["O", 0.9847, 0.6199, 0.5585], ["Zr", 0.2195, 0.0974, 0.885], ["O", 0.9688, 0.2628, 0.9518], ["O", 0.2045, 0.9109, 0.8658]]}, "definitions": "The barrier for holes is the channel's valence edge less the insulator's, and that for electrons is the insulator's conduction edge less the channel's. By our own rule, the glass's valence edge passes over one filled level for every 20 anions, which in oxides usually puts it 0.2 to 0.7 eV under the highest, and with nitrogen can put it further. Its conduction edge passes over up to as many empty levels that are spread over fewer than ten atoms.", "run_times": ["r²SCAN and HSE06 on the channel's crystal in our DFT code (8 atoms): 40 s on 16 vCPUs (AMD EPYC).", "melt, quench and vibrations of the glass with PET-MAD, 6 runs (99 atoms): 1,718 to 1,877 s each on 4 vCPUs (AMD EPYC).", "r²SCAN relaxation of the glass in our DFT code, 6 runs (99 atoms): 141 to 843 s each on 16 vCPUs (AMD EPYC, Intel Xeon).", "levels of the glass in our DFT code, once with HSE06 and twice with dielectric-dependent PBE0, 6 runs (99 atoms): 269 to 452 s each on 16 vCPUs (AMD EPYC).", "melt and quench of the insulator on the channel with PET-MAD, 10 runs (224 atoms): 960 to 1,468 s each on 16 vCPUs (AMD EPYC).", "r²SCAN relaxation of the stack in our DFT code, 10 runs (224 atoms): 193 to 533 s each on 16 vCPUs (AMD EPYC, Intel Xeon)."]}